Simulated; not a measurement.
{"formula": "ScF3", "space_group": "Pm-3m", "property": "vacancy", "of": {"defect": "Sc vacancy", "charge": 0}, "method": {"name": "r²SCAN supercell, relaxed in a fixed cell", "program": "dft", "known_error": "In 25 pure metals the vacancy's energy was 0.3 eV from the measured one on average and up to 1.1 eV off, and five vacancies other than O's in compounds with a gap were 0.2 to 1.1 eV too low; no alloy or metallic compound was checked, and of magnetic compounds only two oxides, whose O vacancies were 0.3 and 0.9 eV too high."}, "notes": ["It is in a supercell of 64 atoms that repeats every 11.4 Å.", "In the compound the chemical potential of Sc is at most its element's, and wherever it is lower, the vacancy costs less by as much.", "Only the neutral defect was calculated, though in a crystal with a gap a charged one may cost less.", "The remaining notes are on the crystal's structure and ground state.", "The gap of a halide in r²SCAN is typically 25 to 35% too narrow, by our tests."], "caution": "Some of these results are doubtful; see the notes after them.", "structure": {"cell": {"a": 4.03}, "sites": [["Sc", "1a", 0, 0, 0], ["F", "3d", 0.5, 0, 0]], "relaxed_in": "r²SCAN", "starting_structure": "a measured one from the Crystallography Open Database"}, "values": {"formation_energy_with_its_atom_put_in_its_element_eV": 20.57, "the_same_with_no_atom_moved_eV": 21.8, "element_as": "hcp Sc (space group P6_3/mmc, ferromagnetic in r²SCAN, unlike the real metal; the moments lower that metal by about 40 meV per Sc atom)", "change_of_net_moment_muB": 1.0}, "ground_state": {"method": "r²SCAN", "program": "dft", "energy_above_hull_meV_per_atom": 0, "magnetic_order": "none"}, "notes_on_the_results": {"notes": ["Relaxing moves the nearest atoms: 6 F by between 0.65 Å inwards and 0.24 Å outwards. That counts only the distance from the site, and the whole move is up to 2.61 Å. The distances that shorten by 0.4 Å or more, to under 3.6 Å, are 1 F–Sc from 4.51 to 2.14 Å, 1 F–F from 2.85 to 1.60 Å, 1 F–Sc from 4.51 to 3.34 Å, 1 F–F from 2.85 to 1.78 Å, 1 F–F from 2.85 to 2.00 Å, 1 F–F from 4.03 to 2.60 Å and 12 more, which may include new bonds.", "The crystal's gap in r²SCAN is 6.98 eV, and the vacancy leaves 6.0 electrons in it, about 0.5 eV above the valence band (from 0.3 to 0.7 eV in this cell), and 4.0 electrons in it, about 1.2 eV above the valence band, and 1.0 empty states in it, about 2.3 eV above the valence band, and 2.0 empty states in it, about 3.7 eV above the valence band. Further filled levels lie up to about 0.2 eV above the valence band.", "Many real oxides, nitrides and halides trap a hole on one or two anions beside a cation's vacancy, and a functional without exact exchange tends to spread it. So such a vacancy's empty levels may lie much deeper in the gap, and nothing here shows that it is a shallow acceptor.", "A learned potential (PET-OMat) gave DFT its first guess. It finds the crystal itself ready to distort, which may be its own error, so it didn't look for other minima, and one may be lower. Two further starting structures for DFT had a new bond between two of the vacancy's anions, or one anion moved into the empty site. One of the second kind gave the lowest form. Also relaxed: the same site from a starting structure with bonded anions, 0.56 eV higher (its largest move is F's 0.73 Å, its shortest new contact is F–F at 1.39 Å and its highest filled level lies about 1.0 eV above the valence band); the same site from its first guess, 0.76 eV higher (its largest move is F's 0.53 Å and its highest filled level lies about 0.7 eV above the valence band)."]}, "run_times": {"this_property": ["The learned potential PET-OMat, relaxations of a supercell with a vacancy (63 atoms, 1 defect position): 53 s on 16 vCPUs (AMD EPYC).", "r²SCAN relaxation in a fixed cell, 11 runs (2×2×2 k-mesh): from 11 s (63 atoms, 5 steps) to 2.3 min (63 atoms, spin-polarised, 18 steps) on 16 vCPUs, summing to 8.0 min.", "r²SCAN single point, 17 runs: from 10 s (63 atoms, 2×2×2 k-mesh, spin-polarised) to 62 s (63 atoms, 16 k-points, spin-polarised) on 16 vCPUs (AMD EPYC), summing to 8.0 min.", "r²SCAN single point, 2 runs (4 atoms): 5 s (128 k-points) and 5 s (256 k-points) on 4 vCPUs (AMD EPYC).", "Together these used 4.5 vCPU-hours.", "Its runs, timed or not, include those on the perfect crystal, but not any shared ones behind its element's energy."]}}